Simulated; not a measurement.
{"formula": "GdOI", "space_group": "P4/nmm", "property": "orbital make-up of the electronic states", "method": {"name": "r²SCAN+rVV10, with Löwdin's projections of the states", "program": "our DFT code", "known_error": "In our tests on 61 crystals, our DFT code and VASP agreed within 0.05 eV on a centre and 1 point on a share nine times in ten, but another choice of orbitals often changes a share by 10 to 60% of itself, and typically moves a centre by 0.1 eV, or by 0.3 for an early metal's d and 0.7 for a metal's p."}, "notes": ["Our DFT code projects the states on free atoms' orbitals, made orthogonal by Löwdin's method, and our own script averages over energy, so counts and shares are approximate.", "A shell's centre is the mean energy of the middle 80% of its filled states, over all its element's atoms, and its marks are the means around their 10% and 90% points. Its count includes its share of the bonds, so a formally empty shell has one too.", "What a shell has below the lowest energy that is counted, as in the 2s bands of N, O and F, is left out, so its count can be short.", "r²SCAN puts Gd's filled 4f states about 3 eV too high, and its empty ones too low.", "Energies are from the valence-band top, and states are counted down to −12 eV. A shell may have gaps between its marks, so its centre is a mean and needn't be a level. Weight in a distant band can pull a mark far out, and the centre too.", "The shares of the highest filled and the lowest empty state are means over any states that are degenerate with them. Those within 0.3 eV can differ, since a flatter band nearby can outweigh that state.", "The rest of the states lies in shells that aren't named, such as most elements' outer s, or in no orbital, as between the atoms. Most metals' empty p shells aren't projected on, so their neighbours' counts and shares take in part of that weight.", "The d shell of Gd is wide enough to take in part of the neighbours' states, so its weight in the filled states can be too high.", "These states are calculated without spin–orbit coupling, which would split Gd 4f and I 5p.", "The remaining notes are on the crystal's structure and ground state.", "The gap in r²SCAN+rVV10 is typically 20 to 30% too narrow, by our tests.", "With spin–orbit coupling a gap in r²SCAN+rVV10 is usually too narrow, so it needn't be nearer the real one than the gap without.", "r²SCAN+rVV10 can choose the wrong magnetic order, or give one to a crystal that really has none."], "caution": "The crystal's structure or ground state is in some doubt; see the notes after the results.", "structure": {"origin_choice": 2, "cell": {"a": 3.964, "c": 9.193}, "sites": [["Gd", "2c", 0.25, 0.25, 0.122], ["O", "2a", 0.75, 0.25, 0], ["I", "2c", 0.25, 0.25, 0.6741]], "relaxed_in": "r²SCAN+rVV10", "starting_structure": "a calculated one from the Alexandria database"}, "values": {"filled_shells": {"Gd 5d": {"electrons_per_atom": 1.4, "centre_eV": -2.98, "lower_mark_eV": -6.5, "upper_mark_eV": -1.2}, "Gd 4f": {"electrons_per_atom": 7.1, "centre_eV": -3.38, "lower_mark_eV": -3.8, "upper_mark_eV": -2.8}, "O 2p": {"electrons_per_atom": 4.8, "centre_eV": -2.76, "lower_mark_eV": -4.0, "upper_mark_eV": -1.3}, "I 5p": {"electrons_per_atom": 5.3, "centre_eV": -1.4, "lower_mark_eV": -2.9, "upper_mark_eV": -0.4}}, "shares_within_0.3_eV_of_the_valence_band_top_percent": {"I 5p": 86, "O 2p": 7, "Gd 5d": 4, "Gd 4f": 1, "the rest": 1}, "shares_within_0.3_eV_of_the_conduction_band_bottom_percent": {"Gd 4f": 94, "Gd 5d": 4, "the rest": 2}, "shares_of_the_highest_filled_state_percent": {"I 5p": 88, "O 2p": 8, "Gd 5d": 3, "Gd 4f": 1, "the rest": 1}, "shares_of_the_lowest_empty_state_percent": {"Gd 4f": 82, "Gd 5d": 13, "the rest": 5}}, "ground_state": {"method": "r²SCAN+rVV10", "program": "our DFT code", "energy_above_hull_meV_per_atom": 0, "magnetic_order": "antiferromagnetic"}, "notes_on_the_results": {"notes": ["The remaining notes are on the crystal's structure and ground state.", "Learned potentials relaxed some other structures of this formula and put them higher, and DFT didn't calculate them, so one may still be lower."]}, "run_times": {"this_property": ["Our DFT code, r²SCAN+rVV10 single point with density of states (6 atoms, 147 k-points, 1,176-point k-mesh for the density of states, spin-polarised): 16 s on 16 vCPUs (AMD EPYC)."]}}